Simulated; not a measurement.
{"formula": "RuTe2", "space_group": "Pnnm", "property": "orbital make-up of the electronic states", "method": {"name": "r²SCAN, with Löwdin's projections of the states", "program": "our DFT code", "known_error": "In our tests on 61 crystals, our DFT code and VASP agreed within 0.05 eV on a centre and 1 point on a share nine times in ten, but another choice of orbitals often changes a share by 10 to 60% of itself, and typically moves a centre by 0.1 eV, or by 0.3 for an early metal's d and 0.7 for a metal's p."}, "notes": ["Our DFT code projects the states on free atoms' orbitals, made orthogonal by Löwdin's method, and our own script averages over energy, so counts and shares are approximate.", "A shell's centre is the mean energy of the middle 80% of its filled states, over all its element's atoms, and its marks are the means around their 10% and 90% points. Its count includes its share of the bonds, so a formally empty shell has one too.", "Energies are from the valence-band top, and states are counted down to −12 eV, or −17 for Te 5s and Te 5p. A shell may have gaps between its marks, so its centre is a mean and needn't be a level. Weight in a distant band can pull a mark far out, and the centre too.", "The shares of the highest filled and the lowest empty state are means over any states that are degenerate with them. Those within 0.3 eV can differ, since a flatter band nearby can outweigh that state.", "The rest of the states lies in shells that aren't named, such as most elements' outer s, or in no orbital, as between the atoms. Most metals' empty p shells aren't projected on, so their neighbours' counts and shares take in part of that weight.", "These states are calculated without spin–orbit coupling, which would split Te 5p."], "caution": "The crystal's structure or ground state is in some doubt; see the notes after the results.", "values": {"filled_shells": {"Ru 4d": {"electrons_per_atom": 7.5, "centre_eV": -2.32, "lower_mark_eV": -4.9, "upper_mark_eV": -1.0}, "Te 5s": {"electrons_per_atom": 1.8, "centre_eV": -12.02, "lower_mark_eV": -13.4, "upper_mark_eV": -8.7}, "Te 5p": {"electrons_per_atom": 4.0, "centre_eV": -3.9, "lower_mark_eV": -6.3, "upper_mark_eV": -1.4}}, "shares_within_0.3_eV_of_the_valence_band_top_percent": {"Te 5p": 62, "Ru 4d": 32, "Te 5s": 1, "the rest": 4}, "shares_within_0.3_eV_of_the_conduction_band_bottom_percent": {"Ru 4d": 61, "Te 5p": 21, "Te 5s": 16, "the rest": 2}, "shares_of_the_highest_filled_state_percent": {"Te 5p": 72, "Ru 4d": 24, "the rest": 4}, "shares_of_the_lowest_empty_state_percent": {"Ru 4d": 74, "Te 5s": 18, "Te 5p": 7, "the rest": 2}}, "structure": {"cell": {"a": 5.334, "b": 6.441, "c": 4.039}, "sites": [["Ru", "2a", 0, 0, 0], ["Te", "4g", 0.2196, 0.3671, 0]], "relaxed_in": "r²SCAN", "starting_structure": "a measured one from the Crystallography Open Database"}, "ground_state": {"method": "r²SCAN", "program": "our DFT code", "energy_above_hull_meV_per_atom": 0, "magnetic_order": "none"}, "notes_on_the_results": {"notes": ["The remaining notes are on the crystal's structure and ground state.", "Without spin–orbit coupling, a narrow gap in r²SCAN of a compound of Sb, Te, Hg or Tl can be too wide as well as too narrow."]}, "run_times": {"this_property": ["Our DFT code, r²SCAN single point with density of states (6 atoms, 210 k-points, 1,386-point k-mesh for the density of states): 8 s on 16 vCPUs (AMD EPYC)."]}}